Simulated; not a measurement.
{"title": "Selective deposition: Ru(chd)(CO)₃ [tricarbonyl(1,3-cyclohexadiene)ruthenium] on a layer of the inhibitor hexyne [3-hexyne] on bare Ru(0001)", "layer": {"each_molecule_binds_by": "hexyne → C₆H₉* + ½ H₂", "molecules_in_the_full_cell": 5, "molecules_per_nm2": 3.2, "note": "The layer is taken as given here, whether or not it would form and last at a process's temperature."}, "notation": "A star marks what is bound to the surface, and an inhibitor's group is written as its formula in square brackets.", "series": [{"series": "Selective deposition: Ru(chd)(CO)₃ [tricarbonyl(1,3-cyclohexadiene)ruthenium] on a layer of hexyne [3-hexyne] on each surface", "what_changes": "the surface"}, {"series": "Selective deposition: each precursor on a layer of hexyne [3-hexyne] on bare Ru(0001)", "what_changes": "the precursor"}, {"series": "Selective deposition: Ru(chd)(CO)₃ [tricarbonyl(1,3-cyclohexadiene)ruthenium] on a layer of each inhibitor on bare Ru(0001)", "what_changes": "the inhibitor"}], "method": {"slab": "The slab was cut from the bulk crystal, with 4 atomic layers. The lowest 2 are held at the bulk's places. Its pattern was then repeated in a wider cell. Learned potentials proposed the layer's packing. For this record DFT relaxed all but the 50 held atoms of the slab's 175 (Ru₁₀₀C₃₀H₄₅), in a periodic cell of 13.49 by 13.49 Å at 120° (1.57 nm²) that is 30 Å high. Those atoms and that height are the full layer's.", "dft": "Plane-wave PAW DFT, with a cutoff of 540 eV (around which the plane waves fade out), a 2×2 mesh of k-points shifted from Γ by 0.5 and 0.5 of a step, Gaussian smearing of 0.2 eV and a dipole correction. Each gas is one molecule in a box, at the same cutoff. Structures were converged on r²SCAN+rVV10's own forces, to 0.05 eV/Å, or at worst 0.1, unless a doubt says otherwise, by our optimiser, in which a learned potential only chooses the next point. Each energy is then a single point with a search for lower electronic states, magnetic ones included. The values in optB88-vdW and rev-vdW-DF2 are such single points on r²SCAN+rVV10's structures, and not those methods' own minima or saddles.", "search": "The structures were proposed by the potential PET-MAD (PET-MAD-S 1.6, learned from r²SCAN without spin), with D3(BJ) added. For binding, the whole precursor was dropped on the layer from up to 30 starts, and the lowest were briefly annealed with the layer. A reaction's own start counts as bound too, unless the potential's way in to it has a hump that would hinder it. A lower start behind such a hump is noted, or listed as a reaction if it binds by over 1.8 eV. Each search's energies count from the lowest, in DFT, of a few forms of the layer alone, among them any lower one that it had itself made. These reactions were searched, unless a note says otherwise: the sort that is fastest on the clean face and up to two others, at the roomiest places that the layer leaves, and the likeliest of a few sorts of attack on the inhibitor. For each, the precursor was lowered into the layer from up to 30 starts, held with its bonds half made, and annealed. The lowest structures were climbed to saddles, or scanned along those bonds. Where the top was low, the precursor was also drawn back out by stages, to look for a higher point on its way in. DFT then converged the best path's top and its products, but didn't follow the path between them. A saddle has a negative curvature in DFT along the reacting bonds, and may have soft unstable motions besides. Where none was reached, the top is a structure that springs held, without the springs' energy, which can lie above or below the true saddle. Where the way in has a top too, the values are for the one whose free energy at 500 K is estimated to be higher, and each rate takes whichever is higher by its own method and temperature. A second learned potential also annealed some of the best structures, and its structure is used where DFT found that clearly lower. A lower pose or path, or another reaction altogether, may exist.", "states": "All of these are r²SCAN+rVV10's, unless a key names another method. An atom's number is its place in the cell, and a bonded neighbour is any atom within about 1.3 times the sum of the covalent radii, which at a saddle can be a mere contact. Energies count from the surface before the step, with any arriving gas far away. Atoms' moments are Hirshfeld's. The dipole is the whole cell's, and is positive where its positive end is on top. The room above a site is the mean distance to the inhibitors' nearest heavy atom from points 1.5, 3 and 4.5 Å above it, each counted up to 6 Å. Positions are those of the precursor and the atoms that hold it, with the vacuum along +z.", "rates": "Rates are by transition-state theory, from each named method's energies on r²SCAN+rVV10's structures, with a value for each temperature. The spread is the range of the methods' logarithms. rev-vdW-DF2 and optB88-vdW are close kin, so their agreement shows little. Gases are ideal, with their translation, rigid rotation, symmetry number and spin. Estimated vibrations come from a rule of ours, which turns a gas's rigid motions into soft vibrations and is fitted to calculated ones, so their prefactors are only typical ones. On 919 calculated states, most of them outside that fit, it misses the free energy's thermal part by 12% on average (about 13-fold in a rate at 280 °C), and by far more with bulky ligands, so it's shifted to match a like calculated state where there is one. For a bulky precursor that is bonded or reacting on an insulator's layer, that shift instead comes from fits of ours to how tightly its structure is held, made on about 4,000 calculated states. With each face left out in turn, they miss those states' thermal part by 5% on average (about threefold in a rate at 250 °C). They're less sure in the most crowded states, and at a top that is no saddle. On a conductor's layer the same fits are used, and are less sure, since they were made on insulators. They're corrected there by half of their mean miss on the clean face, for that precursor or else for others. Every site is taken to cover 0.2 nm², to match the calculated one, to ignore its neighbours and to trap each molecule that strikes it while it's empty. Desorption follows from that by detailed balance. “At once” marks a constant over kT/h, about 10¹³ s⁻¹, where this theory fails and no spread is given. A reaction's rate is how fast an unreacted site is converted for good, if that were its only reaction. A product can fall back until its by-product leaves, or until a further step uses it up, which is assumed to take a second. Only the time that a site spends unreacted is counted, so a rate can exceed that step's. An H atom that splits off an arriving molecule on a metal is assumed not to return. The rate includes the wait for a molecule, so it can't exceed the collisions, and methods that all reach that limit may still differ on the barrier. Tunnelling, other conformers and a weakly bound molecule's free gliding are left out, so the spread isn't the whole error. These are single steps on an ideal face, and not rates of growth."}, "known_errors": ["This method's transition states missed our check against measurements: r²SCAN+rVV10 put 18 of 19, mostly of small molecules on silicon and metals, lower against the gas than experiments do, and was off by 0.38 eV on average (76% of their mean size, or 3.7 decades in a rate at 250 °C), and rev-vdW-DF2 by 0.30 eV (59%). A second check judged r²SCAN+rVV10's mean errors by pass marks that we fixed beforehand. Its measurements are mostly of small molecules, and its desorptions mostly of weakly bound ones, near 200 K. The 55 free-energy barriers to desorption from metals were 22% off, mostly too high, which passes, but is no better than guessing one value for all (rev-vdW-DF2 was 30% off, mostly too low, and misses). Without Au and Ag r²SCAN+rVV10's error is 32%, which would miss. The 31 on bare oxides and graphite were 18% off, which passes (rev-vdW-DF2 was 29% off, and misses). The 20 prefactors of desorption were 1.5 decades off, mostly too high, which only just passes, but is no better than guessing one value for all. The 16 free-energy barriers to a first reaction on metals were 26% off, mostly too low, which misses (rev-vdW-DF2 was 26% off, mostly too low, and misses). The 14 free-energy barriers to a layer's decomposition on metals were 51% off, mostly too high, which misses, and is no better than guessing one value for all (rev-vdW-DF2 was 50% off, and misses). The worst was four times too high, in a perfect layer that left its fragments no free site, and 3 more layers gave no value. The 10 chances that a precursor reacts at a collision were 4.2 decades off, too high in 8, which misses, and is no better than guessing one value for all (rev-vdW-DF2 was 4.0 decades off, too high in 8, and misses). About half of those references are our estimates from the dose that saturates a face, whereas the calculation is for its best site. The 12 chances that H₂ or CH₄ reacts at a collision with a metal were 1.6 decades off, too high in 12, which passes (rev-vdW-DF2 was 1.0 decades off, too high in 10, and passes). The 43 full layers' densities were 27% off, which misses. On metals the outcome was right for 42 of 43 molecules that react on heating, and 18 of 27 that leave whole, which misses. Another 5 of its slowest cases hadn't ended. No rate was checked for a precursor of Mo, Ru or Hf, on a native oxide, or for any precursor on a layer.", "The layer is one packing in a small periodic cell, on an ideal slab, and a missing molecule repeats in every cell. A real layer has a range of gaps, and boundaries and dirt, and can spread aside to make room. A co-reactant can also change it, as by hydrolysing a silane's remaining ligands. So these numbers don't say whether a real film grows. No barrier in a layer has been checked against a measurement.", "Forty cases on layers were searched again, from another seed and with twice the effort. In r²SCAN+rVV10, 76 bound states moved by 0.06 eV on average (5% of the binding), and three were lower by 0.2 to 0.9 eV. 126 reactions' tops moved by 0.15 eV (13% of their mean distance from the gas's level): 12 were lower by 0.2 to 1.3 eV, and 14 higher by 0.2 to 1.0. So the fastest rate at 250 °C moved over a hundredfold on 17 of 75 faces. Both searches share their potentials and their rules for sites, and can miss the same path.", "Outside the rates, energies are electronic ones, extrapolated to no smearing, with no zero-point, thermal or entropy terms and no spin–orbit coupling. They hold for this slab and coverage, and the slab's size wasn't varied for this case.", "These are calculated steps on ideal slabs, and no forecast of whether or where a film grows, even where the methods agree. A rule that we built on such steps called 22 of 50 published cases of selective deposition rightly (44%), where always saying “no selectivity” gets 25."], "on_the_full_layer": {"the_layer_alone": {"room_above_the_roomiest_site_Å": 2.4, "work_function_eV": 3.4, "dipole_e_Å": 1.52}, "binding": {"value": {"quantity": "adsorption energy of the whole precursor, which is negative where it binds", "eV": {"r²SCAN+rVV10": -0.53, "optB88-vdW": -0.6, "rev-vdW-DF2": -0.41}, "agreement": "The slab's 3 methods with dispersion agree on the sign, and span 0.19 eV, or 36% of r²SCAN+rVV10's value."}, "held_by": "no bond or hydrogen bond, going by distances", "shortest_distances_Å": {"its H to an inhibitor's H": 2.28}, "height_of_its_Ru_above_the_undisturbed_layer's_highest_heavy_atom_Å": 2.6, "bader_charge_of_the_bound_molecule_e": -0.02}, "reactions": [{"sort": "scission of its Ru–CO bond", "equation": "Ru(chd)(CO)₃ → Ru(chd)(CO)₂* + CO*"}, {"sort": "scission of one of its C–H bonds", "equation": "Ru(chd)(CO)₃ → C₉H₇O₃Ru* + H*, by C–H scission"}], "not_searched": ["No attack on the inhibitor was searched, since none of the usual sorts suits it and this precursor."], "rates": {"celsius": [150, 250, 350], "gas_pressure_Pa": 10, "log10_collisions_with_a_site_per_second": [4.2, 4.2, 4.1], "the_whole_molecule": {"vibrations": "estimated", "entropy_of_adsorption_J_per_mol_K_at_250_C_and_1_bar": -194, "desorption": {"log10_rate_constant_per_second": {"r²SCAN+rVV10": ["at once", "at once", "at once"], "rev-vdW-DF2": ["at once", "at once", "at once"], "optB88-vdW": [12.2, "at once", "at once"]}}, "log10_share_of_sites_taken_if_it_did_not_react": {"r²SCAN+rVV10": [-8.9, -9.9, -10.6], "rev-vdW-DF2": [-10.3, -11.1, -11.6], "optB88-vdW": [-8.0, -9.2, -10.0], "spread": [2.3, 1.9, 1.6]}}, "reactions": [{"equation": "Ru(chd)(CO)₃ → Ru(chd)(CO)₂* + CO*"}, {"equation": "Ru(chd)(CO)₃ → C₉H₇O₃Ru* + H*, by C–H scission"}]}}, "on_the_layer_with_one_molecule_missing": {"the_layer_alone": {"room_above_the_roomiest_site_Å": 2.9, "work_function_eV": 3.57, "dipole_e_Å": 1.39}, "binding": {"value": {"quantity": "adsorption energy of the whole precursor, which is negative where it binds", "eV": {"r²SCAN+rVV10": -0.6, "optB88-vdW": -0.71, "rev-vdW-DF2": -0.49}, "agreement": "The slab's 3 methods with dispersion agree on the sign, and span 0.22 eV, or 37% of r²SCAN+rVV10's value."}, "held_by": "no bond or hydrogen bond, going by distances", "shortest_distances_Å": {"its H to an inhibitor's H": 2.01}, "height_of_its_Ru_above_the_undisturbed_layer's_highest_heavy_atom_Å": 2.7, "bader_charge_of_the_bound_molecule_e": -0.01}, "reactions": [{"sort": "scission of its Ru–CO bond", "equation": "Ru(chd)(CO)₃ → Ru(chd)(CO)₂* + CO*"}, {"sort": "scission of one of its C–H bonds", "equation": "Ru(chd)(CO)₃ → C₉H₇O₃Ru* + H*, by C–H scission"}, {"sort": "the precursor's entry between the inhibitors, where it reacted as DFT relaxed it", "equation": "Ru(chd)(CO)₃ → its products* (Ru–C parted), between the inhibitors"}], "not_searched": ["No attack on the inhibitor was searched, since none of the usual sorts suits it and this precursor."], "rates": {"celsius": [150, 250, 350], "gas_pressure_Pa": 10, "log10_collisions_with_a_site_per_second": [4.2, 4.2, 4.1], "the_whole_molecule": {"vibrations": "estimated", "entropy_of_adsorption_J_per_mol_K_at_250_C_and_1_bar": -194, "desorption": {"log10_rate_constant_per_second": {"r²SCAN+rVV10": [12.3, "at once", "at once"], "rev-vdW-DF2": ["at once", "at once", "at once"], "optB88-vdW": [10.9, 12.3, "at once"]}}, "log10_share_of_sites_taken_if_it_did_not_react": {"r²SCAN+rVV10": [-8.1, -9.3, -10.0], "rev-vdW-DF2": [-9.3, -10.3, -10.9], "optB88-vdW": [-6.7, -8.2, -9.1], "spread": [2.6, 2.1, 1.8]}}, "reactions": [{"equation": "Ru(chd)(CO)₃ → Ru(chd)(CO)₂* + CO*"}, {"equation": "Ru(chd)(CO)₃ → C₉H₇O₃Ru* + H*, by C–H scission"}, {"equation": "Ru(chd)(CO)₃ → its products* (Ru–C parted), between the inhibitors"}]}}, "run_times": ["annealing of the layer with the learned potential PET-MAD and D3(BJ), 2 runs (160 to 175 atoms): 296 to 1,172 s each on 16 vCPUs (AMD EPYC, Intel Xeon).", "search for the precursor's poses on the layer with the learned potential PET-MAD and D3(BJ), 2 runs (181 to 196 atoms): 834 to 921 s each on 16 vCPUs (AMD EPYC).", "search for the precursor's reaction in the layer with the learned potential PET-MAD and D3(BJ), 4 runs (181 to 196 atoms): 2,765 to 5,197 s each on 16 vCPUs (AMD EPYC).", "r²SCAN+rVV10 relaxation of a molecule in the DFT code, with the learned potential PET-MAD choosing the steps (21 atoms): 39 s on 8 vCPUs (AMD EPYC).", "r²SCAN+rVV10 single point of a molecule in the DFT code, with a search for lower electronic states (21 atoms): 40 s on 8 vCPUs (AMD EPYC).", "r²SCAN+rVV10 relaxation, with the learned potential PET-MAD choosing the steps, 17 runs (160 to 196 atoms): 80 to 3,496 s each on 16 vCPUs (AMD EPYC, Intel Xeon).", "anneals by molecular dynamics, and relaxations with a learned potential, and not DFT, 8 runs (181 to 196 atoms): 145 to 272 s each on one shared H100.", "r²SCAN+rVV10 single point, with a search for lower electronic states, 14 runs (160 to 196 atoms): 1,768 to 6,431 s each on 16 vCPUs (AMD EPYC, Intel Xeon).", "r²SCAN+rVV10 search for a saddle in the DFT code, with the learned potential PET-MAD choosing the steps, 7 runs (181 to 196 atoms): 645 to 9,290 s each on 16 vCPUs (AMD EPYC, Intel Xeon).", "r²SCAN+rVV10 relaxation, with the learned potential PET-MAD choosing the steps, 2 runs (181 to 196 atoms): 932 to 1,900 s each on 32 vCPUs (AMD EPYC, Intel Xeon).", "r²SCAN+rVV10 single point, with a search for lower electronic states, 2 runs (181 to 196 atoms): 1,092 to 3,154 s each on 32 vCPUs (AMD EPYC, Intel Xeon).", "rev-vdW-DF2 single point, with a search for lower electronic states, 12 runs (160 to 196 atoms): 920 to 3,828 s each on 16 vCPUs (AMD EPYC, Intel Xeon).", "optB88-vdW single point, with a search for lower electronic states, 12 runs (160 to 196 atoms): 1,121 to 4,114 s each on 16 vCPUs (AMD EPYC, Intel Xeon).", "rev-vdW-DF2 single point of a molecule in the DFT code, with a search for lower electronic states (21 atoms): 34 s on 8 vCPUs (AMD EPYC).", "optB88-vdW single point of a molecule in the DFT code, with a search for lower electronic states (21 atoms): 30 s on 8 vCPUs (AMD EPYC).", "rev-vdW-DF2 single point, with a search for lower electronic states, 2 runs (181 to 196 atoms): 624 to 816 s each on 32 vCPUs (AMD EPYC, Intel Xeon).", "optB88-vdW single point, with a search for lower electronic states, 2 runs (181 to 196 atoms): 564 to 603 s each on 32 vCPUs (AMD EPYC).", "r²SCAN+rVV10 held relaxation, with the learned potential PET-MAD choosing the steps (181 atoms): 319 s on 16 vCPUs (AMD EPYC)."]}